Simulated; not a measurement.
{"series": "The residual resistivity of Rh (fcc) with P on sites of Rh", "what_changes": "their number", "about": "These values are gathered from the members' own records, and the series may have further members that aren't given here. A pair of members is compared in the methods that have both. The methods disagree on it if two put it in opposite orders, each by more than any stated margin, and it's otherwise too close to tell if one is within that margin. Signs are counted likewise. A percentage is null where the mean size is within the margin. Agreement between methods doesn't show that they're right.", "quantities": [{"quantity": "the residual resistivity, in µΩ·cm", "methods_and_checks": ["The Kubo–Greenwood formula on plane-wave DFT in VASP, with our own extrapolation from an added scattering rate η to none, in three random supercells of about 200 sites, with their atoms at rest after relaxations by a learned potential and then PBEsol. The cells' scatter leaves a value unsure by several per cent or more, in all the methods alike, so close members' order is unsure. We didn't calculate whether a crystal would hold so much disorder. We compared about 680 of our results with about 3 defects for each 100 sites, in PBEsol, with the dilute limit by another method and program, which they needn't match exactly. In hosts with ample carriers, about 530 defects with no spin gave a median of 0.99 times that limit, with four fifths between 0.78 and 1.22 times, and all between 0.3 and 2.5. Another 70 weak scatterers, whose limit is under 5 µΩ·cm, gave 0.8 to 2.3 times, and 34 that were run with spin 0.2 to 1.9. In semimetals and other hosts with few carriers, 46 gave 0.1 to 3.3 times. That leaves out the cases that we call unresolved and ten whose guests lay in another place, and no larger amount was compared. The functionals share these errors, so their spread is no bound on them. This method narrowly passed its lab check on crystals. r²SCAN (or PBEsol, for three with moments) was off by a factor of 1.32 on average, where our limit for passing is 1.35, against the measured residual resistivities of 21 crystals with 2 to 26% of vacancies or solutes. It gave 0.6 to 1.3 times the measured value, but 3.5 times for one nitride whose perfect crystal is unstable. It put in the right order all ten pairs that differ only in amount, and whose measured values differ by over 20%. None had interstitials or exchanged atoms, and none was of NiAl, TiN, Ru, Mo, Rh or Ir."], "members": [{"member": "2.9 for each 100 of all its sites", "r²SCAN": 11.4, "PBEsol": 11.7, "LDA": 11.7}, {"member": "5.8 for each 100 of all its sites", "r²SCAN": 24.4, "PBEsol": 24.4, "LDA": 24.4}, {"member": "12.0 for each 100 of all its sites", "note": "In the relaxation up to 13 of a cell's atoms on sites moved by over 0.6 Å, so many of its defects may have changed their form, and the name says only how they began.", "r²SCAN": 54.8, "PBEsol": 54.2, "LDA": 54.0}], "agreement": {"margin": 2.0, "all methods": {"on_each_member's_sign": {"agree": 3, "disagree": 0}, "on_each_pair's_order": {"agree": 3, "disagree": 0}}, "PBEsol against r²SCAN": {"on_each_member's_sign": {"agree": 3, "disagree": 0}, "on_each_pair's_order": {"agree": 3, "disagree": 0}, "mean_difference": -0.1, "mean_absolute_difference_as_percent_of_the_mean_size": 1.0, "mean_absolute_difference_in_changes_between_members_as_percent_of_their_mean_size": 2.1}, "LDA against r²SCAN": {"on_each_member's_sign": {"agree": 3, "disagree": 0}, "on_each_pair's_order": {"agree": 3, "disagree": 0}, "mean_difference": -0.167, "mean_absolute_difference_as_percent_of_the_mean_size": 1.2, "mean_absolute_difference_in_changes_between_members_as_percent_of_their_mean_size": 2.5}}}]}